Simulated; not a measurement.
{"formula": "Y2PtAg", "space_group": "Fm-3m", "property": "plasma frequency and Fermi velocity", "method": {"name": "r²SCAN", "program": "The DFT code and BoltzTraP2 26.3.1", "known_error": "In our tests on 28 metals, its plasma frequencies missed the measured ones by 13% in the median and were mostly too high, most of all in the magnets Fe and FeSn, at 1.7 and 2.6 times the measured."}, "notes": ["BoltzTraP2 interpolated the bands from 84 irreducible k-points. The sums over the Fermi surface are at 300 K, without spin–orbit coupling. The plasma frequency is Drude's, unscreened. All electrons are taken to have one mean free path λ, which isn't calculated. Correlations that make electrons heavier are left out."], "values": {"plasma_frequency_eV": 5.27, "rms_fermi_velocity_1e5_m_per_s": 6.35, "resistivity_times_mean_free_path_1e-16_ohm_m2": 11.4}, "structure": {"cell": {"a": 7.083}, "sites": [["Y", "8c", 0.25, 0.25, 0.25], ["Pt", "4a", 0, 0, 0], ["Ag", "4b", 0.5, 0.5, 0.5]], "relaxed_in": "r²SCAN", "starting_structure": "a calculated one from the Alexandria database"}, "ground_state": {"method": "r²SCAN", "program": "dft", "energy_above_hull_meV_per_atom": 36, "magnetic_order": "none"}, "notes_on_the_results": {"notes": ["On their own k-mesh, these sums have 0.59 states per eV and atom at the Fermi level.", "The remaining notes are on the crystal's structure and ground state.", "The crystal lies 36 meV per atom above another structure of this formula, one built by analogy with a form of Nd₂PtAg, in space group P2_1/m."]}, "run_times": {"this_property": ["r²SCAN single point with band energies, 3 runs (4 atoms, 8×8×8 k-mesh): from 7 s (bands at 35 k-points) to 20 s (bands at 320 k-points) on 4 vCPUs (Intel Xeon), summing to 35 s.", "BoltzTraP2, band interpolation and Boltzmann transport, 2 runs (4 atoms, 4 bands): 7 s (84 irreducible k-points) and 10 s (35 irreducible k-points) on 4 vCPUs (AMD EPYC).", "Together these used 3.5 vCPU-minutes."]}}